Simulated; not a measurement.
{"material": "SrZnSb2", "space_group": "Pnma (62)", "method": "Plane-wave PAW DFT in our DFT code, on a perfect, fully ordered crystal, which may really be disordered, or stable only at another pressure or temperature. The main method, r²SCAN, relaxed it at 0 K within its space group, and searched its primitive cell for a lower electronic or magnetic state. Its Fermi surface is in r²SCAN, PBEsol, LAK (the meta-GGA of Lebeda, Aschebrock and Kümmel), HSE06 and r²SCAN with spin–orbit coupling, all from that structure and any moments, with no further search. Spin–orbit coupling is left out unless it's named. The interpolated bands were cut into sheets at a row of energies, for a thermal mean at 295 K, and Chambers's formula was summed over the electrons' semiclassical orbits on them, without magnetic breakdown. Except in any section on phonons, the scattering isn't calculated. Every state is assumed to have either the same mean free path λ or the same relaxation time, whose size then cancels from the weak-field Hall coefficient. In r²SCAN and PBEsol the sheets are the program's coarser ones, since the run with the usual ones failed. The Hall tensors for assumed scattering in r²SCAN, PBEsol, LAK, HSE06 and r²SCAN with spin–orbit coupling, at 295 K, and any bands' parts of them, come instead from further runs, in which our own code summed the weak-field limit of Chambers's formula over the sheets' triangles, with no orbits. Those sheets were cut at the usual accuracy.", "definitions": "The Hall tensor R is that of E = (R B) × J, and is negative for electrons. Its mean is a third of its trace. The Hall density is 1/|eR|, from that mean, and counts the carriers only for a single round pocket. ρλ is the resistivity times an equal path, and its mean is that of the mean conductivity. The Hall mobility is the size of the mean R over the mean resistivity, so in an anisotropic metal it mixes directions. It's left out where the anisotropy is extreme, or puts it above the mobility for every choice of axes. The ballistic conductance is per area of the named plane. x lies along a, y in the plane of a and b, and z at right angles to both.", "tests": "Our tests, as shares of a Hall tensor's largest component (or of 0.5e-10 m³/C, if that is more), for assumed scattering: in the main method, finer meshes and sheets moved about 4,000 metals' tensors at 0 K by a median 0.3%, about one in 100 by over 10%, and the worst by 56%. Our own sum over the triangles stands in for the orbits where the usual sheets failed, where ρλ differs over tenfold between directions, or where the tensors at 0 and 295 K lie very far apart. In PBEsol, VASP with BoltzTraP2 repeated 131 cells of up to 8 atoms within a median 2.5% for equal paths and 5% for equal times, though a tenth were over about 20% off, and the worst 73%. The finer settings moved the mean transverse magnetoresistance at 100 T nm by a median 0.3% of itself and up to 20%, where it's over 0.001%. HSE06's k-mesh is twice as coarse as the others', and neither it nor the phonons' meshes were tested.", "lab_check": "Our Hall coefficients missed their lab check, which was fixed beforehand for equal paths. In 15 nonmagnetic compounds at room temperature, two of them silicides and none an aluminide, the main method's differed from the measured ones by a median 59%, with one sign wrong, and 5 of 14 elements' signs were wrong too. For equal times the compounds' differed by 57%, with no sign wrong. With the phonons' own scattering they differed by 39%, with no sign wrong, in the 14 that gave a value. Most of the measurements are of films or were read off figures, and three doubtful ones were left out. Other studies of three of our worst misses, which we looked for only afterwards, differ from those used by up to tenfold and lie nearer to ours, so these figures may overstate our errors up to twofold.", "doubts": ["Dispersion may matter to its structure, and was left out, so any weakly bound layers or chains may lie too far apart.", "Some of these results are doubtful; see the notes after them."], "with_the_phonons'_scattering": "Its phonons weren't calculated, so its stability is unchecked too.", "Hall_coefficient_at_295_K_for_assumed_scattering_1e-10_m3_C": {"r²SCAN": {"equal_mean_free_paths": {"field along a": 496.0, "field along b": 256.0, "field along c": 121.0, "mean": 291.0}, "equal_relaxation_times": {"field along a": 980.0, "field along b": 269.0, "field along c": 177.0, "mean": 476.0}}, "PBEsol": {"equal_mean_free_paths": {"field along a": -232.0, "field along b": 237.0, "field along c": 60.7, "mean": 21.9}, "equal_relaxation_times": {"field along a": -246.0, "field along b": 326.0, "field along c": 67.0, "mean": 49.0}}, "LAK": {"equal_mean_free_paths": {"field along a": 671.0, "field along b": 107.0, "field along c": 86.1, "mean": 288.0}, "equal_relaxation_times": {"field along a": 1020.0, "field along b": -69.5, "field along c": 7.25, "mean": 319.0}}, "HSE06": {"equal_mean_free_paths": {"field along a": 844.0, "field along b": -13.0, "field along c": 44.4, "mean": 292.0}, "equal_relaxation_times": {"field along a": 1260.0, "field along b": -255.0, "field along c": -97.1, "mean": 303.0}}, "r²SCAN with spin–orbit coupling": {"equal_mean_free_paths": {"field along a": 208.0, "field along b": 349.0, "field along c": 167.0, "mean": 241.0}, "equal_relaxation_times": {"field along a": -113.0, "field along b": 440.0, "field along c": 374.0, "mean": 233.0}}}, "its_mean_for_equal_paths": {"sign": "All 5 methods with a value have it positive, though they share that assumption.", "range_across_methods_1e-10_m3_C": 270.0, "as_percent_of_their_mean_size": 120.0}, "from_that_mean": {"r²SCAN": {"sign": "as of holes", "Hall_density_1e22_per_cm3": 0.0214, "Hall_density_per_atom": 0.00604, "Hall_mobility_for_each_nm_of_path_cm2_V_s": 7.49}, "LAK": {"sign": "as of holes", "Hall_density_1e22_per_cm3": 0.0217, "Hall_density_per_atom": 0.00611, "Hall_mobility_for_each_nm_of_path_cm2_V_s": 7.84}, "HSE06": {"sign": "as of holes", "Hall_density_1e22_per_cm3": 0.0214, "Hall_density_per_atom": 0.00603, "Hall_mobility_for_each_nm_of_path_cm2_V_s": 7.13}, "r²SCAN with spin–orbit coupling": {"sign": "as of holes", "Hall_density_1e22_per_cm3": 0.0259, "Hall_density_per_atom": 0.00729, "Hall_mobility_for_each_nm_of_path_cm2_V_s": 5.1}}, "by_band_in_r²SCAN_for_equal_paths": {"about": "The bands near the Fermi level, upwards in energy, but for those with next to no part. Two that a screw axis sticks together on a face of the zone count as one.", "bands": [{"percent_of_the_conductivity": 59.1, "part_of_the_mean_Hall_coefficient_1e-10_m3_C": 693.0}, {"percent_of_the_conductivity": 40.9, "part_of_the_mean_Hall_coefficient_1e-10_m3_C": -402.0}, {"percent_of_the_conductivity": 0.0, "part_of_the_mean_Hall_coefficient_1e-10_m3_C": -0.005}]}, "magnetoresistance": {"about": "The rise of the resistivity in a field, in % and to no finer than 0.001, for equal paths. It depends only on the field times the path. A mean is over fields and currents along x, y and z. These values have no lab check.", "transverse_mean": {"r²SCAN": {"100 T nm": 12.0, "1000 T nm": 230.0}, "PBEsol": {"100 T nm": 7.7, "1000 T nm": 210.0}, "LAK": {"100 T nm": 7.9, "1000 T nm": 200.0}, "HSE06": {"100 T nm": 6.9, "1000 T nm": 200.0}, "r²SCAN with spin–orbit coupling": {"100 T nm": 7.9, "1000 T nm": 250.0}}, "longitudinal_mean": {"r²SCAN": {"100 T nm": 1.8, "1000 T nm": 19.0}, "PBEsol": {"100 T nm": 1.3, "1000 T nm": 15.0}, "LAK": {"100 T nm": 0.93, "1000 T nm": 10.0}, "HSE06": {"100 T nm": 0.57, "1000 T nm": 6.0}, "r²SCAN with spin–orbit coupling": {"100 T nm": 1.9, "1000 T nm": 21.0}}, "in_r²SCAN_at_100_T_nm": {"field along x": {"current along x": 0.87, "current along y": 23.0, "current along z": 14.0}, "field along y": {"current along x": 7.7, "current along y": 1.9, "current along z": 8.1}, "field along z": {"current along x": 8.5, "current along y": 8.7, "current along z": 2.5}}}, "Fermi_surface": {"r²SCAN": {"rho_lambda_1e-16_ohm_m2": {"along a": 424.0, "along b": 339.0, "along c": 415.0, "mean": 389.0}, "mean_speed_1e5_m_s": 4.14, "ballistic_conductance_1e15_S_m2": {"(001)": 0.0185, "(100)": 0.017, "(010)": 0.0212, "(110)": 0.0211, "(101)": 0.0185, "(011)": 0.0192, "(111)": 0.0193}}, "PBEsol": {"rho_lambda_1e-16_ohm_m2": {"along a": 393.0, "along b": 113.0, "along c": 249.0, "mean": 195.0}, "mean_speed_1e5_m_s": 5.57, "ballistic_conductance_1e15_S_m2": {"(001)": 0.0332, "(100)": 0.0211, "(010)": 0.0544, "(110)": 0.0537, "(101)": 0.033, "(011)": 0.0438, "(111)": 0.0436}}, "LAK": {"rho_lambda_1e-16_ohm_m2": {"along a": 393.0, "along b": 333.0, "along c": 382.0, "mean": 367.0}, "mean_speed_1e5_m_s": 5.01, "ballistic_conductance_1e15_S_m2": {"(001)": 0.0193, "(100)": 0.0177, "(010)": 0.0214, "(110)": 0.0212, "(101)": 0.0192, "(011)": 0.0207, "(111)": 0.0208}}, "HSE06": {"rho_lambda_1e-16_ohm_m2": {"along a": 426.0, "along b": 399.0, "along c": 403.0, "mean": 409.0}, "mean_speed_1e5_m_s": 5.91, "ballistic_conductance_1e15_S_m2": {"(001)": 0.0178, "(100)": 0.0158, "(010)": 0.0181, "(110)": 0.018, "(101)": 0.0177, "(011)": 0.0185, "(111)": 0.0187}}, "r²SCAN with spin–orbit coupling": {"rho_lambda_1e-16_ohm_m2": {"along a": 444.0, "along b": 464.0, "along c": 517.0, "mean": 473.0}, "mean_speed_1e5_m_s": 3.25, "ballistic_conductance_1e15_S_m2": {"(001)": 0.0153, "(100)": 0.0162, "(010)": 0.0165, "(110)": 0.0165, "(101)": 0.0153, "(011)": 0.0149, "(111)": 0.015}}}, "at_0_K": {"Hall_coefficient_1e-10_m3_C": {"r²SCAN": {"equal_mean_free_paths": {"field along a": 2660.0, "field along b": 611.0, "field along c": 24.0, "mean": 1100.0}, "equal_relaxation_times": {"field along a": 6050.0, "field along b": 1330.0, "field along c": 831.0, "mean": 2740.0}}, "PBEsol": {"equal_mean_free_paths": {"field along a": -327.0, "field along b": 363.0, "field along c": 43.6, "mean": 26.4}, "equal_relaxation_times": {"field along a": -344.0, "field along b": 650.0, "field along c": 122.0, "mean": 143.0}}, "LAK": {"equal_mean_free_paths": {"field along a": 896.0, "field along b": 322.0, "field along c": 58.1, "mean": 425.0}, "equal_relaxation_times": {"field along a": 1380.0, "field along b": 303.0, "field along c": 234.0, "mean": 637.0}}, "HSE06": {"equal_mean_free_paths": {"field along a": 1120.0, "field along b": 26.6, "field along c": 131.0, "mean": 427.0}, "equal_relaxation_times": {"field along a": 1510.0, "field along b": -85.8, "field along c": 40.2, "mean": 489.0}}, "r²SCAN with spin–orbit coupling": {"equal_mean_free_paths": {"field along a": 394.0, "field along b": 757.0, "field along c": 489.0, "mean": 547.0}, "equal_relaxation_times": {"field along a": 193.0, "field along b": 2260.0, "field along c": 2080.0, "mean": 1510.0}}}, "largest_change_of_a_component_with_finer_meshes_and_sheets_in_r²SCAN": {"equal_mean_free_paths": {"1e-10_m3_C": 16.0, "percent_of_the_largest_component": 0.6}, "equal_relaxation_times": {"1e-10_m3_C": 49.0, "percent_of_the_largest_component": 0.8}}}, "copper_calculated_likewise": {"Hall_coefficient_at_295_K_1e-10_m3_C": {"with_the_phonons'_scattering": {"r²SCAN": -0.399, "PBEsol": -0.389, "RPBE": -0.477}, "equal_mean_free_paths": {"r²SCAN": -0.357, "PBEsol": -0.358, "LAK": -0.35, "HSE06": -0.375}, "equal_relaxation_times": {"r²SCAN": -0.452, "PBEsol": -0.453, "LAK": -0.444, "HSE06": -0.472}}, "transverse_magnetoresistance_at_100_T_nm_percent": {"r²SCAN": 0.027, "PBEsol": 0.027, "LAK": 0.027, "HSE06": 0.028}}, "structure_in_r²SCAN": {"conventional_cell": {"lengths_A": [23.0663, 4.3988, 4.4426], "angles_deg": [90.0, 90.0, 90.0]}, "primitive_vectors_A": [[23.0663, 0.0, 0.0], [0.0, 4.3988, 0.0], [0.0, 0.0, 4.4426]], "fractional_sites": [["Sr", 0.1152, 0.25, 0.227], ["Sr", 0.3848, 0.75, 0.727], ["Sr", 0.8848, 0.75, 0.773], ["Sr", 0.6152, 0.25, 0.273], ["Zn", 0.25, 0.25, 0.7264], ["Zn", 0.25, 0.75, 0.2264], ["Zn", 0.75, 0.75, 0.2736], ["Zn", 0.75, 0.25, 0.7736], ["Sb", 0.0012, 0.25, 0.7187], ["Sb", 0.4988, 0.75, 0.2187], ["Sb", 0.9988, 0.75, 0.2813], ["Sb", 0.5012, 0.25, 0.7813], ["Sb", 0.3215, 0.25, 0.2267], ["Sb", 0.1785, 0.75, 0.7267], ["Sb", 0.6785, 0.75, 0.7733], ["Sb", 0.8215, 0.25, 0.2733]]}, "notes_on_the_results": {"doubts": ["In r²SCAN, PBEsol, LAK, HSE06 and r²SCAN with spin–orbit coupling its Fermi surface is small, so a slight shift of its bands or slight doping could change these values greatly."]}, "run_times": ["r²SCAN relaxation of the crystal, with a search for lower electronic states, in our DFT code (16 atoms): 283 s on 32 vCPUs (AMD EPYC 9755).", "r²SCAN Fermi sheets at 295 K, with their orbits in a magnetic field, in our DFT code, in which at least one calculation stopped for want of memory: 414 s on 16 vCPUs (Intel Xeon).", "r²SCAN Fermi sheets at 295 K, with their orbits in a magnetic field, in our DFT code (16 atoms): 134 s on 16 vCPUs (Intel Xeon).", "r²SCAN Fermi sheets at 0 K, with their orbits in a magnetic field, in our DFT code, 2 runs (16 atoms): 99 to 135 s each on 16 vCPUs (AMD EPYC, Intel Xeon).", "PBEsol Fermi sheets at 295 K, with their orbits in a magnetic field, in our DFT code, in which at least one calculation stopped for want of memory: 275 s on 16 vCPUs (Intel Xeon).", "PBEsol Fermi sheets at 295 K, with their orbits in a magnetic field, in our DFT code (16 atoms): 65 s on 16 vCPUs (AMD EPYC).", "PBEsol Fermi sheets at 0 K, with their orbits in a magnetic field, in our DFT code (16 atoms): 36 s on 16 vCPUs (AMD EPYC).", "LAK Fermi sheets at 295 K, with their orbits in a magnetic field, in our DFT code (16 atoms): 474 s on 16 vCPUs (Intel Xeon).", "LAK Fermi sheets at 0 K, with their orbits in a magnetic field, in our DFT code (16 atoms): 43 s on 16 vCPUs (AMD EPYC).", "HSE06 Fermi sheets at 295 K, with their orbits in a magnetic field, in our DFT code (16 atoms): 295 s on 16 vCPUs (AMD EPYC).", "HSE06 Fermi sheets at 0 K, with their orbits in a magnetic field, in our DFT code (16 atoms): 111 s on 16 vCPUs (AMD EPYC).", "r²SCAN with spin–orbit coupling Fermi sheets at 295 K, with their orbits in a magnetic field, in our DFT code (16 atoms): 448 s on 16 vCPUs (AMD EPYC).", "r²SCAN with spin–orbit coupling Fermi sheets at 0 K, with their orbits in a magnetic field, in our DFT code (16 atoms): 211 s on 16 vCPUs (AMD EPYC).", "r²SCAN Fermi sheets at 295 K, for the sum over their triangles, in our DFT code (16 atoms): 939 s on 16 vCPUs (AMD EPYC).", "PBEsol Fermi sheets at 295 K, for the sum over their triangles, in our DFT code (16 atoms): 903 s on 16 vCPUs (Intel Xeon).", "LAK Fermi sheets at 295 K, for the sum over their triangles, in our DFT code (16 atoms): 681 s on 16 vCPUs (Intel Xeon).", "HSE06 Fermi sheets at 295 K, for the sum over their triangles, in our DFT code (16 atoms): 431 s on 16 vCPUs (AMD EPYC).", "r²SCAN with spin–orbit coupling Fermi sheets at 295 K, for the sum over their triangles, in our DFT code (16 atoms): 815 s on 16 vCPUs (AMD EPYC)."]}